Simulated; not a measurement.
{"formula": "CdNiRhF6", "space_group": "P-31c", "property": "band gap", "method": {"name": "HSE06, without phonons or spin–orbit coupling", "program": "dft", "known_error": "In our tests on 44 magnetic insulators of 3d metals, HSE06 missed the measured gap, mostly an edge of absorption, by 0.7 eV on average, and was usually too wide."}, "notes": ["The least direct gap is taken within one spin.", "HSE06's band edges were sought on its k-mesh, at points where the ground state's bands lie at or near their edges, and where its own levels pointed to a narrower gap. So a place that symmetry doesn't fix is usually taken from those bands, and is only rough.", "Excitations within a partly filled d shell can absorb light far below this gap.", "An atomic sphere holds only a third to three quarters of a 4d or 5d ion's spin.", "Coordinates of k are in the reciprocal axes of the conventional cell.", "The remaining notes are on the crystal's structure and ground state.", "r²SCAN+U can choose the wrong magnetic order, or give one to a crystal that really has none."], "caution": "The crystal's structure or ground state is in some doubt; see the notes after the results.", "values": {"band_gap_eV": 2.72, "gap_type": "indirect", "valence_top_at": "Γ", "conduction_bottom_at": "near k = (0.44, −0.22, 0.42)", "least_direct_gap_eV": 2.79, "least_direct_gap_at": "near k = (0.4, −0.2, 0.48)", "sizes_of_the_largest_moments_within_atomic_spheres_μB": {"Ni": 1.76, "Rh": 0.71}}, "structure": {"cell": {"a": 5.374, "c": 9.466}, "sites": [["Cd", "2b", 0, 0, 0], ["Ni", "2c", "1/3", "2/3", 0.25], ["Rh", "2d", "2/3", "1/3", 0.25], ["F", "12i", 0.0187, 0.3541, 0.1338]], "relaxed_in": "r²SCAN+U (U = 2.4 eV on Ni)", "starting_structure": "a calculated one from the Alexandria database"}, "ground_state": {"method": "r²SCAN+U", "program": "dft", "energy_above_hull_meV_per_atom": 132, "band_gap_eV": 0.88, "magnetic_order": "ferrimagnetic", "kind_of_order_is_decided_in_this_method": false}, "notes_on_the_results": {"notes": ["Both edges belong to the minority spin.", "The remaining notes are on the crystal's structure and ground state.", "The magnetic order is undecided, since the lowest states are too close to rank with confidence.", "The gap depends on the order: in r²SCAN+U and on the same k-points, another state, with opposed spins and no net moment, has a gap that is 0.12 eV wider.", "A distortion to a lower symmetry strains the crystal by up to 2.6% and shifts atoms by up to 0.07 Å, which is averaged out in the structure that is given.", "The ground state leaves out spin–orbit coupling, which is strong on Rh, and can change or remove the moments, and with them the order and any gap."]}, "run_times": {"this_property": ["HSE06 single point with band energies (18 atoms, 32 k-points, bands at 2 k-points, spin-polarised): 1.7 min on 16 vCPUs (Intel Xeon)."]}}